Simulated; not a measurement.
{"formula": "Fe6CoNi", "space_group": "R-3m", "property": "optical response and colour of a metal", "method": {"name": "r²SCAN", "program": "dft", "known_error": "In our tests on 21 metals, its reflectance near 633 nm missed the measured one by 4 percentage points in the median, but by 19 to 28 in copper, TiN and AuAl₂, and in an earlier test by 38 in VN."}, "notes": ["The spectrum is that of independent particles, without local fields or spin–orbit coupling. The free electrons' damping isn't calculated, but taken as 0.1 eV. The transitions between bands are smeared by 0.1 eV, and their lifetimes, which would smooth peaks and dips, are left out.", "A reflectance is a flat surface's at normal incidence, and the colour is that of its mirror reflection in daylight. They and ε are means over polarisations. The film is free-standing and has that mean ε, and the sunlight is AM1.5G. The sphere is far smaller than the wavelength, and a value for a range is a mean over photon energy. The dip is the lowest clear local minimum from 390 to 750 nm, and its place is only rough.", "These are the figures of the magnetic order that is given, and can change much with that order. The plasma energy and colour can be far off if the moments are false.", "The lowest plasmon is taken as the first energy at which ε₁ rises through zero with an ε₂ under 2, or under 5 if that zero is sharp. The strongest peak of energy loss can lie far higher.", "The remaining notes are on the crystal's structure and ground state.", "r²SCAN puts the magnetic metals Cr, Fe and Co too low in energy beside many of their compounds, so one that has been made can seem unstable, most of all where that element is among its competing phases.", "r²SCAN can give a metal moments that are too large, or that the real one lacks, and can choose the wrong order."], "structure": {"cell": {"a": 4.02, "c": 19.723}, "sites": [["Fe", "6c", 0, 0, 0.124], ["Fe", "6c", 0, 0, 0.249], ["Fe", "6c", 0, 0, 0.374], ["Co", "3a", 0, 0, 0], ["Ni", "3b", 0, 0, 0.5]], "relaxed_in": "r²SCAN", "starting_structure": "a calculated one from the Alexandria database"}, "values": {"unscreened_plasma_energy_of_free_electrons_eV": 6.09, "polarisation_of_plasmon_and_onset": "none, as they are those of the mean ε", "lowest_plasmon_eV": 7.05, "interband_onset_eV": null, "reflectance_percent": {"450 nm": 56, "550 nm": 59, "633 nm": 57, "650 nm": 58}, "permittivity_at_633_nm": {"ε1": -2.9, "ε2": 21}, "dip_in_reflectance": {"wavelength_nm": 410, "reflectance_percent": 48}, "interband_ε2": {"0.5 eV": 23, "0.75 eV": 37, "1 eV": 51, "1.25 eV": 30, "1.5 eV": 24, "2 eV": 21, "3 eV": 13, "5 eV": 5.6}, "plasmonic_quality_−ε1/ε2_at_633_nm": 0.14, "colour_CIELAB": {"L*": 81, "a*": -4, "b*": 3, "C*": 5}, "sunlight_absorbed_by_an_opaque_piece_percent": 35, "daylight_through_a_10_nm_film_percent": 20, "width_of_hyperbolic_range_eV": 0.0, "absorption_of_a_small_sphere_in_water_um2_per_um3": {"400 to 700 nm": 16, "700 to 1350 nm": 4.5}, "mean_interband_ε2_from_800_to_2500_nm": 35}, "ground_state": {"method": "r²SCAN", "program": "dft", "energy_above_hull_meV_per_atom": 12, "magnetic_order": "ferromagnetic"}, "notes_on_the_results": {"notes": ["With the transitions between bands, the lowest plasmon lies at 7.05 eV, where the mean ε₁ rises through zero and ε₂, with the free electrons' part, is 2.4. With such a loss a zero counts only if its width is under a fifth of its energy, and this one's width is 1.18 eV.", "Up to 8 eV, the mean ε₂ of the transitions between bands has local peaks of 54 at 0.9 eV, 15 at 3.4 eV and 6.6 at 7.6 eV. It is already over 1 at 0.3 eV, the lowest energy that is looked at, so no onset is given. A clear window, in which it stays under 1 just above the plasmon, is looked for only where the plasmon lies under 5 eV.", "The absorption of a small sphere of it in water has no strong, clear peak between 0.5 and 5 eV, but rises to 91 μm² per μm³ by 5 eV. The sphere's plasmon needs ε₁ near −3.5 and a small ε₂."]}, "run_times": {"this_property": ["r²SCAN single point with independent-particle optics (8 atoms, 864 k-points, 149 bands, k·p interpolation between the k-points, spin-polarised): 5.3 min on 4 vCPUs (AMD EPYC)."]}}